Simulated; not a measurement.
{"formula": "GaTi4S8", "space_group": "F-43m", "property": "shifts of the vibrations at Γ with pressure", "method": {"name": "harmonic modes at Γ, from force constants by displacements in r²SCAN, in cells with 2% less and more volume, with the shape and atoms relaxed, in the same magnetic order", "program": "The DFT code, with our own scripts for the modes and their slopes", "known_error": "In our only test on a metal, Sb, the slope was nearly twice the measured one, while in 14 insulators without moments, half of 62 measured slopes, all under 10 cm⁻¹ per GPa, were met within 0.4."}, "notes": ["A Grüneisen parameter is −d ln ν/d ln V, and a slope is that times the frequency over the bulk modulus, both at zero pressure and 0 K.", "In our tests, two codes' Grüneisen parameters differed by up to 0.15 for lines above 170 cm⁻¹, and mostly by up to 0.4 for those from 90 to 150, and none under 90 was compared. For a line near 90 cm⁻¹ that pressure softens fast, they were −5.9 and −4.4.", "In our tests on 20 non-magnetic metals in r²SCAN, 1.5 times the k-points along each axis changed the highest line's Grüneisen parameter by 3% or less in 18, and by 10 and 14% in the other two.", "The magnetic order lowers the symmetry, and so splits some lines. Their means are given.", "The k-points can move a metal's low modes far: in our tests a denser mesh raised one by half in one metal, and made a large imaginary one real in another.", "The remaining notes are on the crystal's structure and ground state.", "Without a U, r²SCAN can turn an insulating sulfide or selenide with moments into a metal, as r²SCAN did GaV₄S₈ in our tests, though most such metals had no gap in HSE06 either.", "r²SCAN can give a metal moments that are too large, or that the real one lacks, and can choose the wrong order."], "caution": "Some of these results are doubtful; see the notes after them.", "values": {"highest_mode_slope_cm-1_per_GPa": 5.2, "highest_mode_gruneisen_parameter": 0.94, "least_gruneisen_parameter_of_modes_from_50_cm-1": 0.6, "modes": [{"frequency_cm-1": 86, "symmetry": "T2", "allowed_in": "Raman and infrared", "gruneisen_parameter": 2.4, "slope_cm-1_per_GPa": 2.9, "kinetic_energy_and_motion": "Ti 35%, Ga 34%, S 31%"}, {"frequency_cm-1": 125, "symmetry": "T1", "allowed_in": "neither Raman nor infrared", "gruneisen_parameter": 0.8, "slope_cm-1_per_GPa": 1.5, "kinetic_energy_and_motion": "Ti 59%, S 41%"}, {"frequency_cm-1": 166, "symmetry": "E", "allowed_in": "Raman", "gruneisen_parameter": 0.6, "slope_cm-1_per_GPa": 1.3, "kinetic_energy_and_motion": "Ti 79%, S 21%"}, {"frequency_cm-1": 193, "symmetry": "T2", "allowed_in": "Raman and infrared", "gruneisen_parameter": 1.26, "slope_cm-1_per_GPa": 3.5, "kinetic_energy_and_motion": "S 43%, Ti 32%, Ga 26%"}, {"frequency_cm-1": 224, "symmetry": "T1", "allowed_in": "neither Raman nor infrared", "gruneisen_parameter": 1.4, "slope_cm-1_per_GPa": 4.5, "kinetic_energy_and_motion": "S 99%"}, {"frequency_cm-1": 241, "symmetry": "E", "allowed_in": "Raman", "gruneisen_parameter": 0.93, "slope_cm-1_per_GPa": 3.2, "kinetic_energy_and_motion": "S 99%"}, {"frequency_cm-1": 246, "symmetry": "A1", "allowed_in": "Raman", "gruneisen_parameter": 0.76, "slope_cm-1_per_GPa": 2.7, "kinetic_energy_and_motion": "Ti 71%, S 29%"}, {"frequency_cm-1": 275, "symmetry": "T2", "allowed_in": "Raman and infrared", "gruneisen_parameter": 1.53, "slope_cm-1_per_GPa": 6.0, "kinetic_energy_and_motion": "Ti 47%, S 46%; stretches Ti–S"}, {"frequency_cm-1": 284, "symmetry": "T1", "allowed_in": "neither Raman nor infrared", "gruneisen_parameter": 0.85, "slope_cm-1_per_GPa": 3.5, "kinetic_energy_and_motion": "S 59%, Ti 41%; stretches Ti–S"}, {"frequency_cm-1": 292, "symmetry": "T2", "allowed_in": "Raman and infrared", "gruneisen_parameter": 0.72, "slope_cm-1_per_GPa": 3.0, "kinetic_energy_and_motion": "S 87%"}, {"frequency_cm-1": 300, "symmetry": "E", "allowed_in": "Raman", "gruneisen_parameter": 1.06, "slope_cm-1_per_GPa": 4.6, "kinetic_energy_and_motion": "S 80%, Ti 20%; stretches Ti–S"}, {"frequency_cm-1": 340, "symmetry": "T2", "allowed_in": "Raman and infrared", "gruneisen_parameter": 1.92, "slope_cm-1_per_GPa": 9.4, "kinetic_energy_and_motion": "S 84%, Ga 15%; stretches Ga–S"}, {"frequency_cm-1": 372, "symmetry": "A1", "allowed_in": "Raman", "gruneisen_parameter": 1.73, "slope_cm-1_per_GPa": 9.2, "kinetic_energy_and_motion": "S 96%; stretches Ga–S and Ti–S"}, {"frequency_cm-1": 379, "symmetry": "A1", "allowed_in": "Raman", "gruneisen_parameter": 0.63, "slope_cm-1_per_GPa": 3.4, "kinetic_energy_and_motion": "S 75%, Ti 25%; stretches Ti–S"}, {"frequency_cm-1": 387, "symmetry": "T2", "allowed_in": "Raman and infrared", "gruneisen_parameter": 0.94, "slope_cm-1_per_GPa": 5.2, "kinetic_energy_and_motion": "S 60%, Ti 40%; stretches Ti–S"}], "bulk_modulus_GPa": 70}, "structure": {"cell": {"a": 9.999}, "sites": [["Ga", "4a", 0, 0, 0], ["Ti", "16e", 0.3874, 0.3874, 0.3874], ["S", "16e", 0.1324, 0.1324, 0.1324], ["S", "16e", 0.6241, 0.6241, 0.6241]], "relaxed_in": "r²SCAN", "starting_structure": "a calculated one from the Materials Project"}, "ground_state": {"method": "r²SCAN", "program": "dft", "energy_above_hull_meV_per_atom": 0, "magnetic_order": "antiferromagnetic"}, "notes_on_the_results": {"notes": ["If it's really a metal, free electrons largely hide the infrared lines.", "Its harmonic spectrum, by frozen waves, has a mode of 59i cm⁻¹ at X, so the crystal may distort at 0 K, and all of this is for the undistorted structure. r²SCAN can invent an imaginary mode in a magnetic metal: in our test it gave a stable ferromagnet (hcp Co) a large one, in two programs."]}, "run_times": {"this_property": ["r²SCAN relaxation in a fixed cell, 5 runs (26 atoms, 245 k-points, spin-polarised): from 30 s (2 steps) to 1.7 min (4 steps) on 16 vCPUs, summing to 5.2 min.", "r²SCAN finite-difference Γ-point phonons with their ground state, 3 runs (26 atoms, 245 k-points, spin-polarised): 49 to 94 min each on 16 vCPUs, summing to 3.3 h.", "Together these used 54 vCPU-hours."]}}